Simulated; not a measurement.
{"material": "amorphous SiO₂/largely crystalline HfO₂ with an oxide layer of 50% Dy and 50% V", "family": "dipole layers between amorphous silica and largely crystalline hafnia", "design": {"dopant": "Dy", "codopant": "V", "share": 50}, "added_cations_1e14_per_cm2": {"Dy": 3.63, "V": 3.63}, "method": "Learned potentials made this structure. NEP89 quenched the two films, and PET-MAD relaxed them, and then, with every mass set to 25 u, melted the middle of the stack at 5000 K, held it at 3200 K for 4.5 ps, cooled it to 1400 K in 9 ps and then to 100 K, and relaxed it. r²SCAN in our DFT code at 500 eV (PAW, Γ point, dipole correction) then relaxed it for up to 12 steps, towards 0.12 eV/Å. Atoms tagged 0 stayed where the potentials put them, and those tagged 2 moved as one body. The undoped stacks' and crystalline oxides' values were calculated beforehand in our DFT code, with the same PAW files. A threshold shift is the vacuum step of a blank, which is the same stack with a layer of HfO₂, less this stack's. The learned potential is poor for open 4f shells, so it melted Y in place of Dy, and only the DFT relaxation tells the two apart. There Dy is trivalent, with its 4f electrons held in the core, so their levels are left out of the gap.", "check_against_measurements": "This method missed its check: for six elements, differences between mean shifts were 0.32 V off, where 0.25 was allowed and predicting no change gives 0.44. That supports a large change's direction, and not its size. The other quantities are unchecked. Measured with Dy alone, in other stacks: about −0.25 V from a 1 nm cap, of which an unknown share reached the interface (Van Elshocht et al., Journal of Vacuum Science and Technology B 27, 209, 2009). No measured shift was compared for V.", "limits": "There is no silicon channel, gate metal or fixed charge, and the layer was put at the interface by hand. The potentials have no explicit long-range electrostatics. PET-MAD's energies favour large dipoles more than r²SCAN's do, so it probably exaggerates differences between layers. The slab's free faces can set its gap. The melt's height is fixed by an assumed volume for each oxide, which the added thickness mostly repeats.", "note": "This is one small glass. Its step scatters from glass to glass by 0.6 to 1.2 V, depending on the layer, so only the mean of many is a prediction. A state's shares are as our DFT code divides it among the atoms, and another division would give other shares.", "caution": "Some of these results are doubtful; see the notes after them.", "zero_of_the_shifts": "The blank only adds HfO₂ to HfO₂, which should shift nothing, yet its vacuum step lies 0.26 ± 0.05 V from that of the stack with no layer, for an unknown cause. So the zero of these shifts is unsure by about that much, and those from the blank were mostly more negative than the measured ones.", "threshold_shift_of_all_cells_V": {"mean": -0.297, "standard_error": 0.083, "cells": 126, "mean_from_the_stack_with_no_layer": -0.037}, "r2SCAN": {"vacuum_step_hafnia_less_silica_eV": -0.949, "slab_gap_eV": 1.794, "highest_filled_state_shares": {"O": 0.94, "Si": 0.0, "Hf": 0.05, "V": 0.0, "Dy": 0.01}, "lowest_empty_state_shares": {"O": 0.24, "Si": 0.01, "Hf": 0.02, "V": 0.73, "Dy": 0.0}, "threshold_shift_V": -0.341, "largest_force_left_eV_per_angstrom": 0.113, "dopants": {"Dy": {"effective_coordination_number": 5.65, "oxygen_bond_angstrom": 2.279, "share_of_its_oxygens_on_Si": 0.19, "share_of_its_oxygens_on_Hf": 0.71}, "V": {"effective_coordination_number": 4.06, "oxygen_bond_angstrom": 1.762, "share_of_its_oxygens_on_Si": 0.12, "share_of_its_oxygens_on_Hf": 0.65}}, "Si_O_Si_bridges": 45, "oxygens_on_one_Si": 6, "O_O_bonds": 0}, "structure_from_the_learned_potentials": {"cell_angstrom": [10.5, 10.5, 30.0], "elements": "O Si O Si O O O Si Si Si Si O O O O O O O Si O O O O O O O O Si Si O O O Si Si Si Si O O O O O Si O Si Si O O Si O O O Si Si Si O O Si O O O O O O O O O O Si Si O O Si O O O Hf Hf O O O O Hf Hf O O Hf O O O Hf Hf O Hf O O O O O O Hf Hf Hf O Hf Hf O O O O O O O O O Hf Hf Hf O O O O Hf Hf O O O Hf O O Hf O Hf Hf O Hf O O O O Hf O O O O O O O O V O V O O O O Dy O O O Dy O Dy O Dy O V V O", "tags": "000111001000100001110011001000101100001100001110000111111100111110111110122111221122221221111121112222111211111111122221222222111121212122122222111111111111111111111111", "positions_angstrom": [[5.39, 8.342, 6.029], [2.246, 3.444, 6.113], [2.34, 6.485, 8.097], [2.411, 9.195, 11.642], [9.036, 5.25, 10.824], [6.286, 9.618, 12.614], [1.194, 2.421, 5.395], [0.856, 8.887, 6.611], [8.976, 4.106, 9.665], [4.861, 2.137, 6.727], [2.404, 6.354, 6.468], [0.125, 1.775, 7.72], [9.662, 9.387, 10.656], [1.341, 10.381, 6.174], [5.27, 7.155, 8.344], [6.27, 3.005, 6.739], [5.158, 4.375, 8.588], [3.967, 3.145, 10.813], [1.616, 1.5, 11.414], [5.452, 7.118, 13.044], [3.773, 2.955, 5.82], [7.704, 4.504, 8.623], [8.84, 10.114, 13.152], [4.623, 1.866, 13.264], [3.962, 6.274, 6.099], [1.108, 8.76, 8.209], [2.37, 8.193, 10.375], [6.443, 4.4, 7.592], [5.823, 9.786, 6.643], [7.312, 9.922, 6.054], [7.479, 0.209, 10.356], [1.628, 7.661, 5.873], [5.136, 1.348, 14.746], [7.432, 1.763, 10.766], [0.986, 2.712, 8.7], [5.941, 8.342, 9.2], [6.418, 5.698, 6.6], [5.719, 9.681, 8.271], [2.631, 0.247, 11.286], [1.971, 7.397, 14.111], [4.353, 1.982, 8.278], [0.433, 1.247, 6.217], [5.031, 0.62, 6.169], [8.786, 10.09, 6.606], [10.076, 10.045, 12.096], [5.217, 8.388, 10.623], [3.643, 8.879, 12.644], [1.553, 7.498, 9.11], [9.752, 8.802, 6.343], [9.444, 0.815, 5.755], [1.853, 4.984, 5.778], [3.795, 3.03, 12.45], [10.32, 6.117, 11.324], [5.226, 8.456, 12.253], [0.118, 1.06, 11.842], [2.18, 2.565, 12.52], [7.296, 0.234, 13.183], [6.207, 2.439, 10.038], [0.121, 3.906, 9.348], [8.699, 10.322, 8.222], [7.565, 8.246, 9.424], [7.35, 1.648, 12.368], [0.997, 9.297, 12.572], [0.348, 6.772, 9.918], [1.668, 1.979, 9.904], [2.088, 3.343, 7.712], [4.061, 4.4, 13.156], [8.407, 9.623, 9.638], [4.833, 3.01, 9.456], [8.689, 2.636, 10.279], [3.985, 0.325, 15.372], [5.295, 6.881, 6.743], [10.36, 9.444, 18.826], [7.831, 0.44, 24.601], [7.503, 9.19, 22.787], [1.248, 5.381, 16.696], [7.014, 0.693, 18.869], [2.771, 9.181, 19.616], [10.272, 0.445, 24.55], [4.975, 9.196, 22.591], [3.799, 7.219, 20.742], [9.94, 8.122, 17.093], [1.141, 3.94, 23.076], [2.58, 3.938, 24.602], [5.022, 7.444, 24.549], [8.977, 5.69, 24.176], [3.529, 5.423, 18.971], [7.831, 3.94, 24.605], [2.254, 2.19, 22.788], [2.334, 3.559, 19.316], [7.601, 7.282, 19.034], [1.059, 7.137, 20.807], [3.993, 1.441, 17.35], [5.842, 0.776, 20.855], [2.581, 0.439, 24.602], [1.019, 1.476, 14.812], [6.28, 7.264, 20.85], [8.005, 8.22, 17.329], [7.503, 2.191, 22.789], [3.726, 5.689, 24.177], [3.727, 9.188, 24.176], [6.391, 3.941, 23.077], [10.382, 6.507, 15.489], [4.975, 5.658, 20.472], [9.372, 9.476, 20.603], [2.253, 9.19, 22.788], [5.608, 2.424, 18.916], [1.57, 4.836, 14.557], [5.222, 0.0, 18.239], [3.176, 1.545, 19.563], [8.301, 1.232, 17.553], [8.936, 7.473, 20.659], [0.607, 0.386, 20.984], [3.211, 5.709, 16.415], [9.874, 2.422, 20.552], [1.14, 0.44, 23.077], [8.977, 2.19, 24.178], [10.272, 3.945, 24.546], [10.226, 2.197, 22.592], [0.539, 2.11, 18.901], [7.832, 7.44, 24.602], [1.141, 7.44, 23.074], [8.976, 9.19, 24.177], [2.581, 7.438, 24.6], [10.225, 9.199, 22.59], [10.225, 5.699, 22.591], [2.366, 7.204, 19.317], [3.839, 3.721, 20.732], [8.555, 0.884, 20.406], [10.106, 5.699, 20.292], [2.253, 5.688, 22.788], [1.671, 0.228, 19.254], [6.391, 7.44, 23.076], [9.352, 6.399, 18.49], [6.39, 0.439, 23.076], [1.345, 7.339, 17.482], [7.504, 5.689, 22.79], [10.272, 7.445, 24.547], [10.493, 9.658, 15.978], [3.726, 2.189, 24.178], [4.976, 2.196, 22.594], [5.021, 3.944, 24.549], [5.022, 0.441, 24.548], [4.975, 5.698, 22.592], [6.247, 3.818, 20.973], [8.906, 4.083, 20.318], [7.392, 9.302, 19.63], [4.248, 7.774, 17.964], [0.671, 6.386, 13.823], [5.159, 2.38, 15.983], [0.686, 3.198, 14.534], [5.559, 6.423, 16.003], [2.09, 0.389, 17.237], [1.033, 5.098, 18.733], [0.959, 3.869, 20.961], [1.957, 9.982, 15.1], [6.057, 5.894, 18.66], [2.833, 3.143, 17.465], [0.168, 3.537, 16.214], [10.274, 1.33, 16.848], [9.939, 7.08, 12.648], [4.928, 9.122, 20.237], [0.997, 5.406, 12.208], [4.075, 6.096, 14.298], [9.873, 3.336, 13.674], [5.158, 2.513, 20.565], [4.686, 6.27, 17.393], [6.629, 0.669, 14.595]]}, "structure_after_r2SCAN": {"cell_angstrom": [10.5, 10.5, 30.0], "elements": "O Si O Si O O O Si Si Si Si O O O O O O O Si O O O O O O O O Si Si O O O Si Si Si Si O O O O O Si O Si Si O O Si O O O Si Si Si O O Si O O O O O O O O O O Si Si O O Si O O O Hf Hf O O O O Hf Hf O O Hf O O O Hf Hf O Hf O O O O O O Hf Hf Hf O Hf Hf O O O O O O O O O Hf Hf Hf O O O O Hf Hf O O O Hf O O Hf O Hf Hf O Hf O O O O Hf O O O O O O O O V O V O O O O Dy O O O Dy O Dy O Dy O V V O", "tags": "000111001000100001110011001000101100001100001110000111111100111110111110122111221122221221111121112222111211111111122221222222111121212122122222111111111111111111111111", "positions_angstrom": [[5.39, 8.342, 6.029], [2.246, 3.444, 6.113], [2.34, 6.485, 8.097], [2.458, 9.112, 11.597], [9.004, 5.221, 10.791], [6.34, 9.546, 12.531], [1.194, 2.421, 5.395], [0.856, 8.887, 6.611], [8.969, 4.076, 9.644], [4.861, 2.137, 6.727], [2.404, 6.354, 6.468], [0.125, 1.775, 7.72], [9.67, 9.278, 10.611], [1.341, 10.381, 6.174], [5.27, 7.155, 8.344], [6.27, 3.005, 6.739], [5.158, 4.375, 8.588], [3.943, 3.048, 10.767], [1.653, 1.392, 11.337], [5.499, 7.046, 12.939], [3.773, 2.955, 5.82], [7.704, 4.504, 8.623], [8.894, 10.025, 13.087], [4.645, 1.606, 13.114], [3.962, 6.274, 6.099], [1.108, 8.76, 8.209], [2.426, 8.1, 10.354], [6.443, 4.4, 7.592], [5.823, 9.786, 6.643], [7.312, 9.922, 6.054], [7.501, 0.177, 10.344], [1.628, 7.661, 5.873], [5.146, 1.096, 14.603], [7.457, 1.732, 10.75], [0.986, 2.712, 8.7], [5.941, 8.342, 9.2], [6.418, 5.698, 6.6], [5.719, 9.681, 8.271], [2.663, 0.143, 11.178], [2.06, 7.107, 14.019], [4.353, 1.982, 8.278], [0.433, 1.247, 6.217], [5.031, 0.62, 6.169], [8.786, 10.09, 6.606], [10.122, 9.935, 12.034], [5.177, 8.403, 10.593], [3.661, 8.821, 12.64], [1.553, 7.498, 9.11], [9.752, 8.802, 6.343], [9.444, 0.815, 5.755], [1.853, 4.984, 5.778], [3.856, 2.845, 12.392], [10.353, 6.003, 11.243], [5.253, 8.409, 12.215], [0.16, 0.927, 11.71], [2.22, 2.411, 12.495], [7.36, 0.145, 13.117], [6.222, 2.428, 10.05], [0.121, 3.906, 9.348], [8.699, 10.322, 8.222], [7.556, 8.222, 9.41], [7.409, 1.59, 12.35], [1.037, 9.167, 12.502], [0.336, 6.757, 9.878], [1.697, 1.956, 9.867], [2.088, 3.343, 7.712], [4.247, 4.174, 13.105], [8.416, 9.586, 9.621], [4.854, 2.993, 9.446], [8.707, 2.595, 10.235], [4.055, -0.02, 15.161], [5.295, 6.881, 6.743], [10.413, 8.849, 18.582], [7.837, -0.184, 24.304], [7.509, 8.566, 22.49], [1.348, 4.853, 16.485], [7.045, 0.097, 18.56], [2.819, 8.622, 19.356], [10.278, -0.179, 24.253], [4.98, 8.572, 22.294], [3.821, 6.618, 20.518], [10.006, 7.628, 16.847], [1.147, 3.316, 22.779], [2.586, 3.314, 24.306], [5.028, 6.82, 24.252], [8.983, 5.066, 23.879], [3.544, 4.858, 18.715], [7.837, 3.316, 24.308], [2.26, 1.566, 22.491], [2.331, 3.002, 19.083], [7.627, 6.673, 18.707], [1.057, 6.552, 20.55], [4.004, 0.96, 17.139], [5.84, 0.156, 20.547], [2.587, -0.185, 24.305], [1.044, 1.031, 14.525], [6.306, 6.645, 20.529], [8.07, 7.683, 17.051], [7.509, 1.567, 22.492], [3.732, 5.065, 23.88], [3.732, 8.564, 23.879], [6.397, 3.317, 22.78], [10.442, 6.049, 15.288], [4.995, 5.045, 20.196], [9.369, 8.868, 20.327], [2.259, 8.566, 22.491], [5.636, 1.843, 18.633], [1.632, 4.469, 14.319], [5.248, -0.541, 17.897], [3.213, 0.99, 19.292], [8.367, 0.649, 17.285], [8.937, 6.871, 20.348], [0.619, -0.209, 20.696], [3.31, 5.255, 16.182], [9.869, 1.812, 20.265], [1.146, -0.184, 22.78], [8.983, 1.566, 23.881], [10.278, 3.321, 24.249], [10.232, 1.573, 22.295], [0.554, 1.518, 18.63], [7.838, 6.816, 24.305], [1.147, 6.816, 22.777], [8.982, 8.566, 23.88], [2.587, 6.814, 24.303], [10.231, 8.575, 22.293], [10.231, 5.075, 22.294], [2.4, 6.644, 19.114], [3.848, 3.141, 20.473], [8.556, 0.279, 20.123], [10.107, 5.098, 20.0], [2.259, 5.064, 22.491], [1.691, -0.356, 18.978], [6.397, 6.816, 22.779], [9.378, 5.817, 18.186], [6.396, -0.185, 22.779], [1.409, 6.792, 17.265], [7.51, 5.065, 22.493], [10.278, 6.821, 24.25], [10.565, 9.181, 15.75], [3.732, 1.565, 23.881], [4.982, 1.572, 22.297], [5.027, 3.32, 24.252], [5.028, -0.183, 24.251], [4.981, 5.074, 22.295], [6.248, 3.187, 20.679], [8.925, 3.481, 19.996], [7.395, 8.7, 19.33], [4.416, 7.207, 17.855], [0.77, 6.058, 13.701], [5.081, 2.109, 15.842], [0.777, 2.777, 14.246], [5.666, 6.005, 15.804], [2.125, -0.124, 16.98], [1.049, 4.548, 18.498], [0.95, 3.257, 20.679], [2.029, 9.551, 14.865], [6.112, 5.206, 18.37], [2.745, 2.638, 17.206], [0.231, 3.084, 15.923], [10.336, 0.887, 16.563], [10.065, 6.899, 12.621], [4.984, 8.504, 19.938], [1.025, 5.177, 12.016], [4.162, 5.918, 14.15], [9.979, 2.976, 13.38], [5.14, 1.885, 20.275], [4.782, 5.721, 17.174], [6.686, 0.523, 14.53]]}, "notes_on_the_results": {"known_limit": "Where our DFT code holds a lanthanide's 4f shell in the core, it uses pslibrary's PAW files with an added f projector. That projector was set by agreement with VASP, so a repeat in VASP isn't wholly independent. "}, "run_times": ["melt and quench of 2 cells with the learned potential PET-MAD, 64 runs (168 atoms): 2,543 to 5,725 s each on 4 vCPUs (AMD EPYC, Intel Xeon).", "r²SCAN relaxation in our DFT code, 128 runs (168 atoms): 115 to 1,198 s each on 16 vCPUs (AMD EPYC, Intel Xeon).", "HSE06 single point in our DFT code, 4 runs (168 atoms): 693 to 1,513 s each on 16 vCPUs (AMD EPYC, Intel Xeon)."]}